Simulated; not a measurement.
{"material": "amorphous SiO₂/largely crystalline HfO₂ with an oxide layer of 75% Sn and 25% Ga", "family": "dipole layers between amorphous silica and largely crystalline hafnia", "design": {"dopant": "Sn", "codopant": "Ga", "share": 25}, "added_cations_1e14_per_cm2": {"Ga": 1.81, "Sn": 5.44}, "method": "Learned potentials made this structure. NEP89 quenched the two films, and PET-MAD relaxed them, and then, with every mass set to 25 u, melted the middle of the stack at 5000 K, held it at 3200 K for 4.5 ps, cooled it to 1400 K in 9 ps and then to 100 K, and relaxed it. r²SCAN at 500 eV (PAW, Γ point, dipole correction) then relaxed it for up to 12 steps, towards 0.12 eV/Å. Atoms tagged 0 stayed where the potentials put them, and those tagged 2 moved as one body. The undoped stacks' and crystalline oxides' values were calculated beforehand in the DFT code, with the same PAW files. A threshold shift is the vacuum step of a blank, which is the same stack with a layer of HfO₂, less this stack's.", "check_against_measurements": "This method missed its check: for six elements, differences between mean shifts were 0.32 V off, where 0.25 was allowed and predicting no change gives 0.44. That supports a large change's direction, and not its size. The other quantities are unchecked. No measured shift was compared for Ga. No measured shift was compared for Sn.", "limits": "There is no silicon channel, gate metal or fixed charge, and the layer was put at the interface by hand. The potentials have no explicit long-range electrostatics. PET-MAD's energies favour large dipoles more than r²SCAN's do, so it probably exaggerates differences between layers. The slab's free faces can set its gap. The melt's height is fixed by an assumed volume for each oxide, which the added thickness mostly repeats.", "note": "This is one small glass. Its step scatters from glass to glass by 0.6 to 1.2 V, depending on the layer, so only the mean of many is a prediction. A state's shares are as the DFT code divides it among the atoms, and another division would give other shares.", "zero_of_the_shifts": "The blank only adds HfO₂ to HfO₂, which should shift nothing, yet its vacuum step lies 0.26 ± 0.05 V from that of the stack with no layer, for an unknown cause. So the zero of these shifts is unsure by about that much, and those from the blank were mostly more negative than the measured ones.", "threshold_shift_of_all_cells_V": {"mean": 0.114, "standard_error": 0.069, "cells": 120, "mean_from_the_stack_with_no_layer": 0.375}, "r2SCAN": {"vacuum_step_hafnia_less_silica_eV": -1.487, "slab_gap_eV": 3.16, "highest_filled_state_shares": {"O": 0.96, "Si": 0.01, "Hf": 0.02, "Sn": 0.01, "Ga": 0.0}, "lowest_empty_state_shares": {"O": 0.59, "Si": 0.01, "Hf": 0.05, "Sn": 0.33, "Ga": 0.02}, "threshold_shift_V": -0.19, "largest_force_left_eV_per_angstrom": 0.108, "dopants": {"Ga": {"effective_coordination_number": 4.18, "oxygen_bond_angstrom": 1.87, "share_of_its_oxygens_on_Si": 0.22, "share_of_its_oxygens_on_Hf": 0.56}, "Sn": {"effective_coordination_number": 5.09, "oxygen_bond_angstrom": 2.035, "share_of_its_oxygens_on_Si": 0.04, "share_of_its_oxygens_on_Hf": 0.74}}, "Si_O_Si_bridges": 45, "oxygens_on_one_Si": 6, "O_O_bonds": 0}, "structure_from_the_learned_potentials": {"cell_angstrom": [10.5, 10.5, 29.0], "elements": "O O O O Si O O Si Si Si O O Si O O O O Si Si O O O O O Si Si O Si O O O O O Si Si Si O Si Si Si Si O O O O O O Si O O O O O O O O O O Si Si Si O O Si O O Si O O O Si O O O Hf O O Hf O O O Hf O O Hf O Hf Hf O O O O Hf Hf Hf O O O Hf Hf O O O O O O O Hf Hf Hf Hf O O Hf Hf O O O O Hf O O Hf Hf O Hf O Hf O O O Hf O O O O O O Hf O O O O O Sn O O O Sn O Ga Sn O Sn Ga O O O O Sn O O O O O Sn O", "tags": "01001011111001110110111010011010100000000111001001101010000100000110111021211212122221222112111221122222221111111222111112112112121212122222121111111111111111111111111", "positions_angstrom": [[6.782, 2.084, 7.398], [9.843, 6.69, 10.159], [2.41, 1.189, 8.196], [6.141, 0.869, 5.159], [10.132, 6.312, 13.538], [6.708, 7.78, 6.427], [5.168, 8.076, 11.861], [0.157, 1.256, 11.374], [10.406, 5.253, 9.718], [8.72, 8.696, 12.37], [3.341, 4.803, 12.372], [4.824, 8.987, 5.28], [7.979, 6.825, 6.845], [5.153, 3.109, 11.505], [4.687, 5.555, 10.245], [1.11, 5.68, 13.271], [10.348, 5.186, 8.08], [2.455, 0.527, 9.646], [8.496, 7.497, 9.798], [9.706, 1.882, 7.801], [1.441, 1.474, 10.456], [7.109, 6.836, 10.361], [9.376, 4.167, 10.351], [5.014, 4.557, 7.596], [4.753, 2.168, 10.224], [10.426, 5.354, 6.465], [1.465, 5.712, 6.013], [2.026, 5.713, 11.935], [2.101, 9.464, 9.284], [2.702, 5.34, 8.291], [1.297, 5.112, 10.593], [10.083, 3.88, 5.908], [10.27, 2.6, 12.232], [9.359, 0.531, 8.635], [7.016, 2.098, 5.786], [4.957, 0.007, 5.887], [5.346, 5.989, 5.337], [6.513, 0.741, 8.255], [1.21, 9.049, 7.919], [5.143, 7.518, 5.947], [9.977, 2.309, 6.254], [8.671, 8.829, 10.718], [8.484, 10.169, 12.968], [2.507, 7.224, 11.75], [9.336, 6.486, 5.97], [7.905, 10.429, 8.274], [3.839, 0.828, 10.427], [2.366, 6.455, 7.164], [0.948, 1.643, 5.92], [5.781, 0.998, 13.416], [6.098, 1.408, 9.672], [7.331, 5.355, 7.034], [10.022, 6.638, 15.134], [8.602, 1.874, 5.446], [3.955, 3.283, 9.347], [1.222, 7.476, 7.709], [6.362, 3.542, 5.385], [3.753, 7.246, 6.81], [2.174, 0.802, 6.6], [6.404, 7.053, 11.843], [5.979, 4.816, 6.315], [10.334, 9.829, 8.194], [5.356, 10.391, 7.484], [4.13, 4.898, 8.912], [1.809, 9.721, 6.571], [0.081, 9.679, 15.155], [4.805, 4.681, 11.666], [3.577, 0.885, 5.779], [9.5, 0.89, 10.242], [5.921, 5.575, 12.432], [9.148, 3.784, 11.922], [8.545, 7.534, 8.165], [7.573, 5.53, 22.015], [0.51, 1.656, 18.225], [2.321, 6.649, 22.312], [2.131, 6.842, 19.92], [5.75, 9.431, 19.733], [9.323, 1.397, 22.313], [9.23, 1.589, 20.135], [7.571, 8.056, 21.823], [5.808, 6.906, 20.214], [4.071, 4.065, 23.412], [4.063, 2.809, 21.828], [5.822, 8.022, 23.774], [2.321, 1.4, 22.313], [2.324, 9.335, 19.598], [5.823, 6.648, 22.306], [4.07, 9.314, 23.409], [2.324, 5.215, 23.841], [4.196, 6.445, 18.335], [3.976, 1.069, 18.49], [0.568, 8.055, 21.825], [9.242, 5.561, 18.658], [7.632, 1.424, 13.342], [4.153, 2.655, 19.75], [5.824, 5.214, 23.835], [0.569, 2.806, 21.83], [2.234, 1.67, 20.209], [6.93, 3.192, 16.44], [5.822, 1.398, 22.311], [9.322, 2.77, 23.783], [2.319, 8.022, 23.781], [5.821, 10.462, 23.838], [2.322, 10.464, 23.839], [4.071, 0.283, 22.019], [7.571, 2.806, 21.827], [2.659, 4.011, 19.419], [0.331, 8.079, 16.263], [7.586, 2.931, 19.678], [0.474, 8.254, 19.672], [4.115, 8.105, 19.631], [9.244, 9.416, 19.978], [7.63, 9.589, 17.982], [0.571, 9.311, 23.41], [7.572, 9.31, 23.408], [9.322, 10.46, 23.84], [5.99, 5.09, 16.625], [5.177, 10.14, 15.791], [7.495, 6.71, 18.362], [5.757, 0.072, 17.822], [5.746, 4.02, 19.295], [7.572, 0.281, 22.021], [9.211, 0.334, 18.535], [7.454, 8.288, 19.688], [9.321, 8.019, 23.778], [0.693, 3.096, 19.679], [9.333, 4.108, 20.074], [7.573, 4.064, 23.408], [5.934, 1.687, 20.22], [9.321, 5.213, 23.837], [0.602, 0.152, 12.473], [0.572, 4.062, 23.414], [10.388, 7.154, 18.019], [5.821, 2.773, 23.779], [4.283, 7.037, 14.683], [0.572, 0.279, 22.02], [0.574, 5.528, 22.021], [2.32, 2.773, 23.785], [9.324, 6.647, 22.308], [4.063, 8.058, 21.825], [9.343, 6.874, 20.243], [4.071, 5.532, 22.02], [2.182, 7.469, 16.638], [0.558, 4.669, 18.273], [2.089, 0.339, 18.274], [5.229, 3.485, 14.704], [0.305, 9.597, 17.968], [2.449, 10.32, 16.348], [4.405, 5.15, 15.392], [7.573, 1.631, 18.039], [5.904, 5.694, 18.46], [1.531, 0.092, 14.224], [2.733, 1.65, 14.242], [3.707, 8.698, 15.924], [3.721, 7.898, 12.887], [2.98, 9.159, 14.023], [9.2, 5.112, 12.896], [2.894, 4.626, 16.489], [10.006, 7.784, 12.822], [2.366, 5.607, 18.146], [7.518, 7.682, 12.83], [4.457, 8.909, 17.776], [7.984, 2.297, 15.079], [5.459, 1.901, 16.704], [7.781, 2.992, 12.165], [4.58, 1.476, 14.877], [8.052, 4.088, 17.894]]}, "structure_after_r2SCAN": {"cell_angstrom": [10.5, 10.5, 29.0], "elements": "O O O O Si O O Si Si Si O O Si O O O O Si Si O O O O O Si Si O Si O O O O O Si Si Si O Si Si Si Si O O O O O O Si O O O O O O O O O O Si Si Si O O Si O O Si O O O Si O O O Hf O O Hf O O O Hf O O Hf O Hf Hf O O O O Hf Hf Hf O O O Hf Hf O O O O O O O Hf Hf Hf Hf O O Hf Hf O O O O Hf O O Hf Hf O Hf O Hf O O O Hf O O O O O O Hf O O O O O Sn O O O Sn O Ga Sn O Sn Ga O O O O Sn O O O O O Sn O", "tags": "01001011111001110110111010011010100000000111001001101010000100000110111021211212122221222112111221122222221111111222111112112112121212122222121111111111111111111111111", "positions_angstrom": [[6.782, 2.084, 7.398], [9.72, 6.521, 10.196], [2.41, 1.189, 8.196], [6.141, 0.869, 5.159], [9.917, 6.162, 13.373], [6.708, 7.78, 6.427], [5.043, 7.999, 11.784], [0.044, 1.19, 11.329], [10.326, 5.121, 9.692], [8.608, 8.626, 12.309], [3.244, 4.777, 12.427], [4.824, 8.987, 5.28], [7.979, 6.825, 6.845], [5.031, 3.064, 11.51], [4.6, 5.524, 10.289], [0.94, 5.597, 13.172], [10.348, 5.186, 8.08], [2.4, 0.519, 9.641], [8.434, 7.404, 9.784], [9.706, 1.882, 7.801], [1.339, 1.434, 10.428], [7.018, 6.769, 10.323], [9.3, 3.98, 10.207], [5.014, 4.557, 7.596], [4.689, 2.142, 10.2], [10.426, 5.354, 6.465], [1.465, 5.712, 6.013], [1.884, 5.606, 11.862], [2.091, 9.451, 9.285], [2.702, 5.34, 8.291], [1.209, 4.911, 10.556], [10.083, 3.88, 5.908], [10.135, 2.508, 12.202], [9.359, 0.531, 8.635], [7.016, 2.098, 5.786], [4.957, 0.007, 5.887], [5.346, 5.989, 5.337], [6.513, 0.741, 8.255], [1.21, 9.049, 7.919], [5.143, 7.518, 5.947], [9.977, 2.309, 6.254], [8.605, 8.749, 10.667], [8.294, 10.098, 12.863], [2.351, 7.087, 11.53], [9.336, 6.486, 5.97], [7.905, 10.429, 8.274], [3.76, 0.831, 10.449], [2.366, 6.455, 7.164], [0.948, 1.643, 5.92], [5.432, 0.762, 13.116], [6.042, 1.383, 9.672], [7.331, 5.355, 7.034], [9.642, 6.401, 14.946], [8.602, 1.874, 5.446], [3.938, 3.27, 9.311], [1.222, 7.476, 7.709], [6.362, 3.542, 5.385], [3.753, 7.246, 6.81], [2.174, 0.802, 6.6], [6.289, 6.99, 11.796], [5.979, 4.816, 6.315], [10.334, 9.829, 8.194], [5.356, 10.391, 7.484], [4.13, 4.898, 8.912], [1.809, 9.721, 6.571], [-0.42, 9.504, 14.902], [4.718, 4.63, 11.686], [3.577, 0.885, 5.779], [9.384, 0.866, 10.225], [5.833, 5.521, 12.444], [8.997, 3.625, 11.767], [8.545, 7.534, 8.165], [6.971, 5.208, 21.654], [-0.083, 1.409, 17.865], [1.72, 6.327, 21.951], [1.525, 6.527, 19.582], [5.181, 9.148, 19.476], [8.722, 1.076, 21.952], [8.658, 1.317, 19.796], [6.969, 7.734, 21.462], [5.233, 6.591, 19.858], [3.47, 3.744, 23.051], [3.461, 2.487, 21.468], [5.22, 7.7, 23.414], [1.719, 1.079, 21.952], [1.782, 9.028, 19.262], [5.222, 6.326, 21.946], [3.469, 8.993, 23.049], [1.722, 4.893, 23.481], [3.601, 6.15, 18.031], [3.384, 0.8, 18.137], [-0.033, 7.734, 21.465], [8.666, 5.317, 18.29], [7.281, 1.272, 13.058], [3.579, 2.389, 19.387], [5.223, 4.892, 23.475], [-0.032, 2.485, 21.47], [1.627, 1.362, 19.843], [6.381, 3.005, 16.083], [5.221, 1.076, 21.951], [8.721, 2.449, 23.423], [1.717, 7.701, 23.42], [5.22, 10.14, 23.478], [1.721, 10.142, 23.479], [3.469, -0.038, 21.659], [6.969, 2.484, 21.467], [2.065, 3.701, 19.017], [-0.1, 7.911, 16.015], [7.003, 2.664, 19.324], [-0.096, 7.962, 19.362], [3.548, 7.817, 19.3], [8.669, 9.134, 19.658], [7.058, 9.327, 17.681], [-0.03, 8.989, 23.05], [6.971, 8.989, 23.048], [8.721, 10.139, 23.479], [5.402, 4.879, 16.286], [4.679, 9.933, 15.548], [6.916, 6.453, 18.014], [5.233, -0.139, 17.568], [5.161, 3.741, 18.938], [6.971, -0.041, 21.661], [8.64, 0.061, 18.223], [6.878, 8.012, 19.35], [8.719, 7.698, 23.417], [0.081, 2.835, 19.312], [8.746, 3.839, 19.706], [6.972, 3.742, 23.047], [5.349, 1.383, 19.825], [8.719, 4.892, 23.477], [0.405, -0.019, 12.319], [-0.029, 3.741, 23.054], [9.804, 6.934, 17.684], [5.219, 2.452, 23.419], [3.89, 6.854, 14.43], [-0.029, -0.042, 21.66], [-0.028, 5.206, 21.661], [1.719, 2.451, 23.424], [8.722, 6.325, 21.948], [3.462, 7.736, 21.465], [8.758, 6.58, 19.891], [3.469, 5.21, 21.66], [1.708, 7.191, 16.352], [-0.02, 4.419, 17.91], [1.505, 0.096, 18.02], [4.821, 3.254, 14.396], [-0.231, 9.357, 17.707], [1.884, 9.935, 16.133], [3.864, 4.906, 14.983], [7.044, 1.374, 17.706], [5.323, 5.436, 18.118], [1.146, -0.111, 14.132], [2.316, 1.466, 14.156], [3.27, 8.424, 15.668], [3.51, 7.83, 12.672], [2.634, 9.021, 13.785], [9.018, 4.981, 12.685], [2.358, 4.382, 16.085], [9.88, 7.676, 12.728], [1.798, 5.324, 17.757], [7.398, 7.623, 12.779], [4.045, 8.601, 17.476], [7.539, 2.12, 14.794], [4.944, 1.697, 16.426], [7.618, 2.846, 11.922], [4.209, 1.224, 14.561], [7.461, 3.855, 17.559]]}, "run_times": ["melt and quench of 2 cells with the learned potential PET-MAD, 64 runs (167 atoms): 2,105 to 6,058 s each on 4 vCPUs (AMD EPYC, Intel Xeon).", "r²SCAN relaxation, 128 runs (167 atoms): 113 to 1,350 s each on 16 vCPUs (AMD EPYC, Intel Xeon).", "HSE06 single point, 4 runs (167 atoms): 551 to 1,048 s each on 16 vCPUs (Intel Xeon)."]}